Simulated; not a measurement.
{"material": "Ti₄P₃ on GaN(0001)", "family": "contacts to nitride semiconductors", "design": {"semiconductor": "GaN", "face": "(0001)", "contact": "Ti4P3"}, "name": "Ti₄P₃ on GaN(0001)", "semiconductor": "GaN", "semiconductor_face": "(0001)", "contact": "Ti4P3", "contact_structure": "relaxed from COD 1539452", "contact_space_group": "I-43d", "spin": "none, so any magnetic order is left out", "terminating_element": null, "segregated_element": null, "method": "Periodic cells of alternating semiconductor and contact, each with two interfaces and its own orientation of the contact, which takes the strain. The learned potential PET-MAD chose each cell's endings and arrangement. Our DFT code then relaxed all but the semiconductor's middle in r²SCAN (PAW, 480 eV). A barrier joins r²SCAN's Fermi level to the bulk's HSE06 band edges through the electrostatic potential in that middle, with spin–orbit coupling in the valence edge. It is the named face's, and the interface energy is the mean of that face's and the opposite one's. The interface energy is against the bulk semiconductor and the strained contact, whose strain energy is the learned potential's, at the chemical potentials given, which are in the middle of any range that is left free, and against the pure element for any added atoms. That with no reservoir has each cell at the potentials that favour it least, of those that the two crystals allow. A relaxation has settled once its forces are under 0.12 eV/Å and the next step promises under 0.03 eV, or once they are under 0.35 eV/Å and two steps have gained under 0.03 eV.", "check_against_measurements": {"summary": "This method failed its comparison with measurements on such contacts. Against published electron barriers of 13 contacts on GaN and AlN, it was 1.16 eV off (root mean square), though studies of n-type and p-type layers differ by more than that among themselves. Within one study, the difference between two contacts was 1.00 eV off, which is worse than the 0.42 eV of predicting none. AlGaN₂, BN, most compounds and interface energies are unchecked. That comparison came before the search was made to favour stoichiometric faces, and a rerun of most of its cases was still worse than predicting none. The calculated gaps of GaN and AlN are 3.15 and 5.61 eV, against a measured 3.43 (Liu et al., MRS Proceedings) and 6.02 (Physical Review B 82, 075208, 2010). So these values are this method's, and aren't known to be a real contact's.", "properties": {}}, "notes": ["with one cell, the barrier is that of the arrangement found, and another search could give a different one", "on this polar face the barrier is rough, as the potential's slope in the semiconductor's middle is followed in a straight line to the face", "every interface is clean and at 0 K; the search lets the outer 3 to 4 Å of each crystal mix, which for a reactive metal can take up most or all of the contact, as that may be only 11 Å thick", "the search is short and can miss the lowest arrangement, and the barriers have no image lowering or band bending", "the k-mesh is shifted to leave out the zone's centre, so states at a band's very edge aren't sampled; a negative barrier means that the Fermi level lies in the band, and its size is rough", "VASP supplied the band edges' small steps from the k-mesh to the true extrema, and the spin–orbit shift", "in choosing the cells, any more or less N than a stoichiometric face has was priced at whichever end of the semiconductor's range of chemical potentials favours it least", "the search could add or remove outer atoms, so the element that meets the contact needn't be the one that usually ends this face"], "caution": "Some of these results are doubtful; see the notes after them.", "electron_barrier_eV": 0.35, "hole_barrier_eV": 2.8, "hse06_band_gap_eV": 3.15, "interface_energy_J_per_m2": 0.44, "interface_energy_with_no_reservoir_J_per_m2": 1.9, "values_are": "means over the cells", "cells_without_a_result": 0, "barrier_standard_error_eV": 0.27, "barrier_standard_error_is": "from the 0.27 eV by which such a contact's cells usually scatter", "chemical_potentials_against_the_elements_eV": {"Ga": -0.65, "N": -0.65, "Ti": -1.1, "P": -1.47}, "cells": [{"contact_face": "(211)", "contact_strains_percent": [5.4, -0.7], "area_angstrom2": 70.4, "formula": "Ga64N72P24Ti39", "electron_barrier_eV": 0.35, "hole_barrier_eV": 2.8, "interface_energy_J_per_m2": 0.44, "rough_electron_barrier_at_the_opposite_face_eV": 0.87, "k_mesh": [4, 2, 1], "largest_force_eV_per_angstrom": 0.117, "relaxation_settled": true, "thickest_mixed_layer_angstrom": 0.5, "contact_atoms": 63, "contact_atoms_over_3.6_angstrom_from_the_semiconductors": 38, "structure_from_the_learned_potential": {"lattice_angstrom": [[6.377, 0.0, 0.0], [0.0, 11.045, 0.0], [-1.69, -1.072, 35.857]], "species": ["Ti", "Ti", "P", "P", "P", "P", "Ti", "Ti", "P", "P", "Ti", "Ti", "Ti", "Ti", "Ti", "N", "N", "N", "N", "N", "N", "N", "N", "Ti", "Ga", "Ga", "Ga", "Ga", "Ga", "Ga", "Ga", "N", "N", "N", "N", "N", "N", "N", "N", "Ga", "Ga", "Ga", "Ga", "Ga", "Ga", "Ga", "Ga", "N", "N", "N", "N", "N", "N", "N", "N", "Ga", "Ga", "Ga", "Ga", "Ga", "Ga", "Ga", "Ga", "N", "N", "N", "N", "N", "N", "N", "N", "Ga", "Ga", "Ga", "Ga", "Ga", "Ga", "Ga", "Ga", "N", "N", "N", "N", "N", "N", "N", "N", "Ga", "Ga", "Ga", "Ga", "Ga", "Ga", "Ga", "Ga", "N", "N", "N", "N", "N", "N", "N", "N", "Ga", "Ga", "Ga", "Ga", "Ga", "Ga", "Ga", "Ga", "N", "N", "N", "N", "N", "N", "N", "N", "Ga", "Ga", "Ga", "Ga", "Ga", "Ga", "Ga", "Ga", "Ga", "N", "N", "N", "N", "N", "Ga", "Ga", "Ga", "Ga", "N", "Ga", "N", "Ga", "Ga", "N", "N", "N", "N", "N", "Ti", "Ga", "N", "Ti", "N", "N", "N", "Ti", "Ti", "Ti", "Ti", "Ti", "P", "P", "Ti", "Ti", "P", "P", "P", "P", "Ti", "Ti", "Ti", "Ti", "Ti", "Ti", "P", "P", "Ti", "Ti", "P", "P", "P", "P", "Ti", "Ti", "Ti", "Ti", "Ti", "Ti", "P", "P", "Ti", "Ti", "P", "P", "P", "P", "Ti", "Ti", "Ti", "Ti"], "cartesian_positions_angstrom": [[5.288, -0.02, -14.925], [2.086, 0.092, -14.886], [0.37, 9.045, -14.521], [3.64, 1.988, -14.343], [1.447, 4.771, -14.064], [4.648, 6.402, -14.008], [2.279, 7.52, -13.959], [5.445, 3.693, -13.954], [0.338, 1.436, -13.569], [3.558, 9.748, -13.518], [5.244, 8.36, -12.697], [1.996, 2.829, -12.682], [3.228, 5.302, -12.496], [6.463, 5.822, -12.463], [4.678, 0.899, -12.12], [4.765, 2.636, -10.799], [3.246, 0.068, -10.742], [4.828, 8.281, -10.714], [6.239, 11.075, -10.808], [1.626, 2.769, -10.689], [1.594, 8.352, -10.625], [3.211, 5.519, -10.583], [0.022, 5.517, -10.559], [1.566, 10.182, -10.255], [6.408, 1.855, -10.055], [3.197, 7.407, -10.086], [4.808, 4.499, -10.077], [4.763, 10.081, -9.996], [1.611, 4.586, -9.98], [3.178, 1.861, -9.953], [0.035, 7.402, -9.982], [1.586, 10.152, -8.217], [6.384, 1.847, -8.117], [4.792, 4.57, -8.129], [3.2, 7.372, -8.128], [4.775, 10.12, -8.083], [1.603, 4.594, -8.07], [3.189, 1.849, -8.054], [0.002, 7.368, -8.07], [0.002, 0.005, -7.468], [1.61, 8.301, -7.482], [3.208, 5.528, -7.469], [6.374, 5.516, -7.452], [3.174, 11.041, -7.455], [4.796, 2.761, -7.427], [4.778, 8.277, -7.433], [1.589, 2.764, -7.419], [0.003, -0.001, -5.528], [3.183, 11.041, -5.52], [1.592, 2.76, -5.495], [6.377, 5.522, -5.514], [4.787, 2.759, -5.5], [3.195, 5.525, -5.523], [1.599, 8.293, -5.534], [4.783, 8.284, -5.504], [4.783, 10.125, -4.864], [1.593, 10.122, -4.861], [6.378, 1.836, -4.854], [4.785, 4.607, -4.857], [3.19, 1.838, -4.858], [1.599, 4.609, -4.862], [6.384, 7.366, -4.866], [3.188, 7.365, -4.863], [4.783, 10.125, -2.917], [1.594, 10.125, -2.917], [6.377, 1.841, -2.917], [4.783, 4.602, -2.917], [3.188, 1.841, -2.917], [1.594, 4.602, -2.917], [6.377, 7.363, -2.917], [3.188, 7.363, -2.917], [0.0, 0.0, -2.277], [3.188, 11.045, -2.277], [1.594, 2.761, -2.277], [6.377, 5.522, -2.277], [4.783, 2.761, -2.277], [3.188, 5.522, -2.277], [1.594, 8.284, -2.277], [4.783, 8.284, -2.277], [0.0, 0.0, -0.32], [3.188, 11.045, -0.32], [1.594, 2.761, -0.32], [6.377, 5.522, -0.32], [4.783, 2.761, -0.32], [3.188, 5.522, -0.32], [1.594, 8.284, -0.32], [4.783, 8.284, -0.32], [4.783, 10.125, 0.32], [1.594, 10.125, 0.32], [6.377, 1.841, 0.32], [4.783, 4.602, 0.32], [3.188, 1.841, 0.32], [1.594, 4.602, 0.32], [6.377, 7.363, 0.32], [3.188, 7.363, 0.32], [4.783, 10.125, 2.277], [1.594, 10.125, 2.277], [6.377, 1.841, 2.277], [4.783, 4.602, 2.277], [3.188, 1.841, 2.277], [1.594, 4.602, 2.277], [6.377, 7.363, 2.277], [3.188, 7.363, 2.277], [0.0, 0.0, 2.917], [3.188, 11.045, 2.917], [1.594, 2.761, 2.917], [6.377, 5.522, 2.917], [4.783, 2.761, 2.917], [3.188, 5.522, 2.917], [1.594, 8.284, 2.917], [4.783, 8.284, 2.917], [0.052, 0.023, 4.85], [3.226, 11.029, 4.878], [1.59, 2.769, 4.9], [6.365, 5.517, 4.883], [4.763, 2.765, 4.902], [3.164, 5.525, 4.899], [1.576, 8.286, 4.898], [4.77, 8.258, 4.87], [4.84, 10.113, 5.564], [1.634, 10.134, 5.502], [6.367, 1.854, 5.491], [4.766, 4.614, 5.504], [3.173, 1.81, 5.505], [1.57, 4.606, 5.522], [6.361, 7.352, 5.499], [3.162, 7.367, 5.5], [4.67, 2.783, 8.046], [3.114, 1.798, 7.478], [6.292, 7.376, 7.505], [1.533, 10.149, 7.508], [4.743, 4.632, 7.473], [1.524, 4.623, 7.504], [4.726, 8.472, 7.818], [6.088, -0.145, 7.688], [1.479, 8.324, 8.13], [3.145, 5.528, 8.094], [6.29, 1.805, 7.54], [1.546, 2.764, 8.108], [3.128, 7.417, 7.531], [3.036, 0.048, 8.318], [6.307, 5.548, 8.186], [4.704, 10.107, 8.843], [1.357, 8.323, 10.094], [2.898, 0.178, 10.264], [3.12, 5.475, 10.067], [1.56, 2.876, 10.087], [6.234, 2.035, 10.576], [2.908, 7.303, 10.637], [6.288, 5.532, 10.223], [4.638, 10.195, 10.839], [-0.014, 0.177, 10.902], [4.55, 2.856, 9.971], [4.521, 8.22, 10.994], [1.526, 10.096, 11.067], [1.563, 4.65, 11.0], [4.711, 4.59, 10.978], [-0.082, 7.348, 11.268], [3.033, 1.929, 11.178], [5.06, 2.622, 12.567], [1.906, 6.562, 12.623], [0.498, 0.848, 13.053], [3.887, 8.133, 13.108], [2.981, 10.701, 13.031], [6.286, 9.327, 13.114], [1.782, 3.031, 13.256], [5.028, 5.933, 13.322], [3.708, 1.686, 14.34], [5.953, 3.917, 14.392], [0.541, 7.338, 14.413], [2.763, 5.028, 14.282], [1.521, 10.076, 14.989], [4.708, 10.02, 14.976], [2.956, 8.104, 15.376], [6.103, 0.976, 15.354], [4.783, 6.502, 15.899], [1.605, 2.5, 15.918], [4.034, 3.755, 15.942], [0.888, 5.273, 15.942], [2.903, 0.401, 16.5], [6.092, 8.65, 16.502], [1.634, 7.254, 17.246], [4.799, 1.799, 17.25], [0.541, 10.842, 17.535], [3.73, 9.269, 17.527], [5.788, 4.472, 17.776], [2.609, 4.565, 17.781], [0.809, 2.464, 18.264], [4.002, 6.559, 18.229], [2.658, 0.956, 19.077], [5.871, 8.063, 19.022], [1.808, 9.359, 19.07], [4.996, 10.734, 19.056], [0.765, 5.913, 19.346], [3.929, 3.128, 19.362], [5.807, 1.724, 20.152], [2.663, 7.306, 20.137], [4.833, 5.281, 20.319], [1.646, 3.816, 20.312]]}, "structure_relaxed_in_r2scan": {"lattice_angstrom": [[6.377, 0.0, 0.0], [0.0, 11.045, 0.0], [-1.532, -1.123, 35.906]], "species": ["Ti", "Ti", "P", "P", "P", "P", "Ti", "Ti", "P", "P", "Ti", "Ti", "Ti", "Ti", "Ti", "N", "N", "N", "N", "N", "N", "N", "N", "Ti", "Ga", "Ga", "Ga", "Ga", "Ga", "Ga", "Ga", "N", "N", "N", "N", "N", "N", "N", "N", "Ga", "Ga", "Ga", "Ga", "Ga", "Ga", "Ga", "Ga", "N", "N", "N", "N", "N", "N", "N", "N", "Ga", "Ga", "Ga", "Ga", "Ga", "Ga", "Ga", "Ga", "N", "N", "N", "N", "N", "N", "N", "N", "Ga", "Ga", "Ga", "Ga", "Ga", "Ga", "Ga", "Ga", "N", "N", "N", "N", "N", "N", "N", "N", "Ga", "Ga", "Ga", "Ga", "Ga", "Ga", "Ga", "Ga", "N", "N", "N", "N", "N", "N", "N", "N", "Ga", "Ga", "Ga", "Ga", "Ga", "Ga", "Ga", "Ga", "N", "N", "N", "N", "N", "N", "N", "N", "Ga", "Ga", "Ga", "Ga", "Ga", "Ga", "Ga", "Ga", "Ga", "N", "N", "N", "N", "N", "Ga", "Ga", "Ga", "Ga", "N", "Ga", "N", "Ga", "Ga", "N", "N", "N", "N", "N", "Ti", "Ga", "N", "Ti", "N", "N", "N", "Ti", "Ti", "Ti", "Ti", "Ti", "P", "P", "Ti", "Ti", "P", "P", "P", "P", "Ti", "Ti", "Ti", "Ti", "Ti", "Ti", "P", "P", "Ti", "Ti", "P", "P", "P", "P", "Ti", "Ti", "Ti", "Ti", "Ti", "Ti", "P", "P", "Ti", "Ti", "P", "P", "P", "P", "Ti", "Ti", "Ti", "Ti"], "cartesian_positions_angstrom": [[5.184, 0.077, -15.018], [1.96, 0.134, -14.895], [0.26, 9.111, -14.568], [3.474, 2.112, -14.536], [1.377, 4.831, -14.081], [4.555, 6.422, -14.124], [2.229, 7.631, -14.006], [5.385, 3.762, -14.058], [0.152, 1.472, -13.546], [3.5, 9.85, -13.563], [5.122, 8.334, -12.747], [1.894, 2.824, -12.694], [3.175, 5.421, -12.492], [6.318, 5.814, -12.469], [4.326, 1.126, -12.333], [4.75, 2.623, -10.753], [3.284, 0.09, -10.729], [4.84, 8.284, -10.752], [6.392, 11.014, -10.634], [1.61, 2.773, -10.706], [1.626, 8.334, -10.588], [3.204, 5.506, -10.577], [0.01, 5.516, -10.57], [1.641, 10.168, -10.221], [6.387, 1.812, -10.092], [3.219, 7.407, -10.084], [4.801, 4.473, -10.095], [4.811, 10.121, -10.052], [1.594, 4.579, -9.989], [3.164, 1.86, -9.94], [0.051, 7.413, -10.01], [1.621, 10.136, -8.165], [6.388, 1.845, -8.109], [4.797, 4.566, -8.122], [3.221, 7.358, -8.11], [4.789, 10.111, -8.094], [1.605, 4.59, -8.062], [3.185, 1.844, -8.028], [0.012, 7.363, -8.072], [0.021, -0.005, -7.495], [1.624, 8.294, -7.49], [3.216, 5.518, -7.477], [6.374, 5.515, -7.466], [3.199, 11.029, -7.454], [4.803, 2.75, -7.439], [4.794, 8.279, -7.444], [1.583, 2.755, -7.42], [0.01, -0.004, -5.526], [3.194, 11.04, -5.504], [1.594, 2.76, -5.483], [6.379, 5.52, -5.511], [4.79, 2.758, -5.494], [3.198, 5.521, -5.516], [1.605, 8.286, -5.524], [4.79, 8.283, -5.498], [4.793, 10.124, -4.872], [1.598, 10.12, -4.873], [6.38, 1.831, -4.865], [4.788, 4.602, -4.867], [3.193, 1.837, -4.868], [1.6, 4.607, -4.871], [6.388, 7.364, -4.876], [3.194, 7.362, -4.874], [4.783, 10.125, -2.917], [1.594, 10.125, -2.917], [6.377, 1.841, -2.917], [4.783, 4.602, -2.917], [3.188, 1.841, -2.917], [1.594, 4.602, -2.917], [6.377, 7.363, -2.917], [3.188, 7.363, -2.917], [0.0, 0.0, -2.277], [3.188, 11.045, -2.277], [1.594, 2.761, -2.277], [6.377, 5.522, -2.277], [4.783, 2.761, -2.277], [3.188, 5.522, -2.277], [1.594, 8.284, -2.277], [4.783, 8.284, -2.277], [0.0, 0.0, -0.32], [3.188, 11.045, -0.32], [1.594, 2.761, -0.32], [6.377, 5.522, -0.32], [4.783, 2.761, -0.32], [3.188, 5.522, -0.32], [1.594, 8.284, -0.32], [4.783, 8.284, -0.32], [4.783, 10.125, 0.32], [1.594, 10.125, 0.32], [6.377, 1.841, 0.32], [4.783, 4.602, 0.32], [3.188, 1.841, 0.32], [1.594, 4.602, 0.32], [6.377, 7.363, 0.32], [3.188, 7.363, 0.32], [4.783, 10.125, 2.277], [1.594, 10.125, 2.277], [6.377, 1.841, 2.277], [4.783, 4.602, 2.277], [3.188, 1.841, 2.277], [1.594, 4.602, 2.277], [6.377, 7.363, 2.277], [3.188, 7.363, 2.277], [0.0, 0.0, 2.917], [3.188, 11.045, 2.917], [1.594, 2.761, 2.917], [6.377, 5.522, 2.917], [4.783, 2.761, 2.917], [3.188, 5.522, 2.917], [1.594, 8.284, 2.917], [4.783, 8.284, 2.917], [-0.017, 0.002, 4.88], [3.168, 11.044, 4.863], [1.574, 2.77, 4.875], [6.365, 5.525, 4.87], [4.766, 2.765, 4.88], [3.169, 5.527, 4.879], [1.577, 8.279, 4.881], [4.764, 8.276, 4.883], [4.755, 10.123, 5.491], [1.581, 10.12, 5.502], [6.362, 1.847, 5.508], [4.77, 4.617, 5.5], [3.163, 1.837, 5.487], [1.574, 4.611, 5.517], [6.36, 7.355, 5.519], [3.166, 7.362, 5.528], [4.711, 2.781, 8.033], [3.142, 1.829, 7.432], [6.346, 7.341, 7.482], [1.572, 10.117, 7.458], [4.764, 4.626, 7.45], [1.562, 4.614, 7.482], [4.763, 8.283, 8.087], [6.334, -0.03, 8.026], [1.537, 8.286, 8.126], [3.167, 5.505, 8.12], [6.351, 1.847, 7.489], [1.594, 2.78, 8.102], [3.147, 7.359, 7.506], [3.154, 0.011, 8.122], [6.346, 5.513, 8.177], [4.73, 10.121, 7.442], [1.494, 8.315, 10.078], [3.141, 0.011, 10.083], [3.2, 5.463, 10.086], [1.59, 2.803, 10.058], [6.33, 1.84, 10.471], [3.156, 7.383, 10.66], [6.334, 5.467, 10.171], [4.74, 10.044, 10.875], [-0.07, -0.054, 9.978], [4.644, 2.801, 9.94], [4.789, 8.3, 10.029], [1.515, 10.185, 10.867], [1.641, 4.646, 11.007], [4.787, 4.521, 10.918], [0.011, 7.392, 11.121], [3.064, 1.847, 11.122], [5.185, 2.474, 12.507], [1.956, 6.587, 12.544], [0.736, 0.95, 13.159], [3.846, 8.17, 13.204], [3.006, 10.671, 12.986], [6.201, 9.443, 12.868], [1.941, 3.105, 13.19], [5.051, 6.041, 13.19], [3.784, 1.68, 14.283], [6.027, 4.044, 14.192], [0.575, 7.453, 14.281], [2.83, 5.125, 14.263], [1.64, 10.042, 14.973], [4.839, 10.099, 14.934], [3.011, 8.082, 15.377], [6.223, 0.986, 15.36], [4.891, 6.537, 15.91], [1.712, 2.552, 15.865], [4.151, 3.786, 15.853], [0.929, 5.281, 15.874], [2.981, 0.409, 16.449], [6.155, 8.678, 16.438], [1.665, 7.237, 17.205], [4.87, 1.829, 17.206], [0.619, 10.807, 17.496], [3.8, 9.337, 17.506], [5.888, 4.513, 17.75], [2.698, 4.542, 17.728], [0.87, 2.497, 18.194], [4.064, 6.556, 18.198], [2.717, 1.043, 19.001], [5.913, 8.037, 19.006], [1.845, 9.352, 19.051], [5.069, 10.757, 19.044], [0.838, 5.934, 19.34], [4.031, 3.147, 19.322], [5.939, 1.71, 20.148], [2.756, 7.341, 20.124], [4.911, 5.273, 20.295], [1.696, 3.822, 20.273]]}}], "notes_on_the_results": {"notes": ["in cell 1 the two interfaces together hold much more N than the semiconductor's formula gives, as the search could add and remove atoms; a real contact with less N to draw on could have another barrier", "the search could add or remove atoms at the chemical potentials given, as if from a reservoir, and the interface energy includes what that gained; had the two crystals been their only source, with pure elements left over, the same cells would give 1.90 J/m², or less if those elements reacted in turn"]}, "run_times": ["structure search with the learned potential PET-MAD (199 atoms): 923 s on 16 vCPUs (AMD EPYC).", "r²SCAN relaxation in our DFT code (199 atoms): 593 s on 16 vCPUs (Intel Xeon).", "r²SCAN single point in our DFT code (199 atoms): 671 s on 16 vCPUs (AMD EPYC)."]}